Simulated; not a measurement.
{"title": "On α-AlF₃(01-12) at its fivefold site, one Al atom takes 1 Me₂amd in exchange for the surface's halide", "sort": "ligand exchange", "process": "A model of a step in thermal atomic layer etching. Materials and reagents are varied systematically, so this pair needn't be a known or workable etch.", "surface": "α-AlF₃(01-12) at its fivefold site. The reacting atom is one of the top Al atoms, chosen for its low coordination. It starts with 5 F as neighbours, of which no F is terminal.", "notation": "Each energy is that of its equation's right side less the left, so it's negative where energy is released. What isn't in square brackets is a gas. Me₂amd is N,N'-dimethylacetamidinate.", "series": [{"series": "On fluorides and fluorinated surfaces, a metal atom takes 1 Me₂amd in exchange for the surface's halide", "what_changes": "the surface", "here": "α-AlF₃(01-12) at its fivefold site"}, {"series": "On surfaces of AlF₃, a metal atom takes 1 Me₂amd in exchange for the surface's halide", "what_changes": "the face or the site", "here": "α-AlF₃(01-12) at its fivefold site"}, {"series": "On the fivefold site of the (01-12) face of a trifluoride of corner-sharing octahedra, a metal atom takes 1 Me₂amd in exchange for the surface's halide", "what_changes": "the compound", "here": "AlF₃"}, {"series": "On α-AlF₃(01-12) at its fivefold site, one Al atom takes 1 of an anionic ligand in exchange for the surface's halide", "what_changes": "the ligand", "here": "Me₂amd"}, {"series": "On α-AlF₃(01-12) at its fivefold site, one Al atom takes one Me₂amd after another", "what_changes": "their number", "here": 1}], "method": {"slab": "The slab was cut from the crystal, at r²SCAN+rVV10's lattice, as a stoichiometric and nonpolar one whose ending the learned potential PET-MAD chose. Both its sides were relaxed in r²SCAN+rVV10 before its lowest atoms were held. For this record DFT relaxed all but the 56 held atoms of the slab's 192 (Al₄₈F₁₄₄), in a periodic cell of 13.87 by 13.87 Å at 88° (1.92 nm²) that is 30 Å high.", "dft": "Plane-wave PAW DFT in our DFT code, with a cutoff of 570 eV (around which the plane waves fade out), the Γ point alone, Gaussian smearing of 0.02 eV and a dipole correction. Each gas is one molecule in a box, at the same cutoff. Structures were converged on r²SCAN+rVV10's own forces, to 0.03 eV/Å unless a doubt says otherwise, by our optimiser, in which a learned potential only chooses the next point. Each energy is then a single point with a search for lower electronic states, magnetic ones included. The values in HSE06-D3(BJ), rev-vdW-DF2, RPBE and ωB97M-V are such single points on r²SCAN+rVV10's structures, and not those methods' own minima or saddles. RPBE has no dispersion term, so can put a state that dispersion binds, as it does a large adsorbed molecule, far too high.", "search": "Each changed surface was searched with the potential PET-MAD-S 1.6, learned from r²SCAN without spin, with D3(BJ) added, in 144 to 576 relaxations from random starts, short hot dynamics, ligands placed anew and hops of anions. Only forms in which every ligand is whole and bonded to the reacting atom, and no other metal atom has moved by over 1.6 Å, were counted. Those counts include a deeper search, from new starts and with more moves of anions, for the surface without its Al atom and 3 F. The vacancy was also searched without the limit on moves. More starts were then made from these states' forms and their relatives' (with other ligands, or more or fewer, on this slab or a like one), and most were first relaxed and ranked with a second learned potential. Such a start led DFT to the given form of [the surface without its Al atom and 3 F, with its other metal atoms free to change sites]. This record's counts and times leave out that ranking, and the starts that weren't kept. Molecules' shapes and spins were searched with the learned potential OrbMol-v2. DFT relaxed the lowest one or few of each, and its own lowest is given. A lower form may exist.", "crystal": "The bulk crystal is AlF₃ in the space group R-3c, relaxed in r²SCAN+rVV10, with a 5×5×5 mesh of k-points."}, "known_errors": ["This sort missed our check against the temperatures at which chlorosilanes and TiCl₄ begin to etch fluoride powders, which tests only an order. Over 17 cases, the energy of an atom's whole removal from one flat face in r²SCAN+rVV10 put 28 of 38 like pairs (74%) in the measured order, where the mark was 75% and chance gives 50%. Those cases rest on seven slabs, and no other ligand or sort of surface was tested.", "A search with twice the effort and another seed led DFT to a form of one of the changed surfaces over 0.1 eV lower in 11 of 46 repeated cases (by up to 1.33 eV). Those repeats were made without any deeper search. On halides, slabs with 1.5 to 2.1 times the atoms changed 12 cases' energies by 0.076 eV on average (2.1% of their mean size), and by at most 0.22. VASP, on the same structures and where it found the same total moments, changed 26 cases' energies by 0.035 eV on average (1.3% of their mean size), and by at most 0.18. A finer k-mesh changed 24 cases' energies by 0.007 eV on average (0.2% of their mean size), and by at most 0.08.", "With two or more ligands on the atom, one search alone can miss a far lower form. ", "Molecules and crystals passed our check of the changes between like cases, against measured or tabulated enthalpies, which include the vibrations that these energies lack. r²SCAN+rVV10's mean errors, with their shares of the enthalpies' mean size, were 0.17 eV (5%) for 19 sublimations of halides, 0.10 eV (9%) for 13 gaseous dimers and adducts, 0.31 eV (33%) for 9 gas reactions that each exchange two to four F for Cl (half of it from InF₃ alone) and 0.33 eV (35%) for 4 reactions that form gaseous acetylacetonates. In the first two groups its values mostly lie above the enthalpies. On r²SCAN+rVV10's structures the four shares were 4, 8, 50 and 52% in HSE06-D3(BJ); 11, 10, 39 and 46% in rev-vdW-DF2; 43, 42, 41 and 53% in RPBE; 4, 5, 35 and 24% in ωB97M-V.", "Energies are electronic ones, extrapolated to no smearing, with no zero-point, thermal or entropy terms and no spin–orbit coupling. They hold for this slab and coverage, and the slab's size wasn't varied for this case.", "These are differences between minima. No barrier was calculated, nor any decomposition of the ligands, and each gas is the one written molecule, though some would condense or form larger ones."], "values": [{"quantity": "energy to take up the last ligand from its acid", "definition": "[the starting surface] + H(Me₂amd) → [the surface with 1 Me₂amd on its Al atom and 1 F fewer] + HF", "eV": {"r²SCAN+rVV10": -0.99, "HSE06-D3(BJ)": -0.95, "rev-vdW-DF2": -0.85, "RPBE": 0.17, "ωB97M-V": -1.04}, "agreement": "The 4 methods with dispersion agree on the sign, and span 0.19 eV, or 19% of r²SCAN+rVV10's value. RPBE, without dispersion, has the opposite sign to r²SCAN+rVV10."}, {"quantity": "energy for the atom to leave with its ligands", "definition": "[the surface with 1 Me₂amd on its Al atom and 1 F fewer] → [the surface without its Al atom and 3 F] + AlF₂(Me₂amd)", "eV": {"r²SCAN+rVV10": 6.27, "HSE06-D3(BJ)": 5.71, "rev-vdW-DF2": 5.25, "RPBE": 2.82, "ωB97M-V": 6.11}, "agreement": "The 4 methods with dispersion agree on the sign, and span 1.02 eV, or 16% of r²SCAN+rVV10's value. RPBE, without dispersion, has the same sign as r²SCAN+rVV10."}, {"quantity": "energy for the atom to leave as its plain halide", "definition": "[the starting surface] → [the surface without its Al atom and 3 F] + AlF₃", "eV": {"r²SCAN+rVV10": 5.7, "HSE06-D3(BJ)": 5.23, "rev-vdW-DF2": 4.76, "RPBE": 3.24, "ωB97M-V": 5.46}, "agreement": "The 4 methods with dispersion agree on the sign, and span 0.94 eV, or 16% of r²SCAN+rVV10's value. RPBE, without dispersion, has the same sign as r²SCAN+rVV10."}, {"quantity": "energy of the whole removal from this site", "definition": "[the starting surface] + H(Me₂amd) → [the surface without its Al atom and 3 F] + AlF₂(Me₂amd) + HF", "eV": {"r²SCAN+rVV10": 5.28, "HSE06-D3(BJ)": 4.75, "rev-vdW-DF2": 4.4, "RPBE": 2.98, "ωB97M-V": 5.07}, "agreement": "The 4 methods with dispersion agree on the sign, and span 0.88 eV, or 17% of r²SCAN+rVV10's value. RPBE, without dispersion, has the same sign as r²SCAN+rVV10."}, {"quantity": "energy of the vacancy's healing", "definition": "[the surface without its Al atom and 3 F] → [the surface without its Al atom and 3 F, with its other metal atoms free to change sites]", "eV": {"r²SCAN+rVV10": -0.71, "HSE06-D3(BJ)": -0.54, "rev-vdW-DF2": -0.72, "RPBE": -0.78, "ωB97M-V": -0.74}, "agreement": "The 4 methods with dispersion agree on the sign, and span 0.20 eV, or 28% of r²SCAN+rVV10's value. RPBE, without dispersion, has the same sign as r²SCAN+rVV10."}, {"quantity": "energy of the whole removal from the bulk crystal", "definition": "[one Al atom's share of the bulk crystal] + H(Me₂amd) → AlF₂(Me₂amd) + HF", "eV": {"r²SCAN+rVV10": 3.02, "HSE06-D3(BJ)": 2.66, "rev-vdW-DF2": 2.47, "RPBE": 1.56, "ωB97M-V": 2.86}, "agreement": "The 4 methods with dispersion agree on the sign, and span 0.55 eV, or 18% of r²SCAN+rVV10's value. RPBE, without dispersion, has the same sign as r²SCAN+rVV10."}], "notes": ["The energies of leaving and removal are to the vacancy at the atom's own site. Adding the energy of healing gives them once its neighbours have moved."], "states": {"about": "All of these are r²SCAN+rVV10's, unless a key names another method. An atom's number is its place in the cell, and a bonded neighbour is any atom within about 1.3 times the sum of the covalent radii. A slab's gap and edges are those of the whole thin slab at its k-points, surface states and underside included, so they aren't the material's own. Where a molecule has no bound empty level, its LUMO is a state of its box. The dipole is the whole cell's, and is positive where its positive end is on top. Numbers differ from state to state. Positions are those of the reacting atom, its ligands and their bonded neighbours, or of the atoms around a vacancy, with the vacuum along +z.", "each": [{"state": "the starting surface", "formula": "Al₄₈F₁₄₄", "bonded_neighbours_Å": {"Al16": "F102 1.73, F103 1.75, F101 1.76, F100 1.76, F104 1.76"}, "bonds_that_tie_it_to_the_surface_Å": {"Al16": [1.73, 1.75, 1.76, 1.76, 1.76]}, "bader_charges_e": {"Al16": 2.66}, "gap_eV": {"r²SCAN+rVV10": 6.76, "HSE06-D3(BJ)": 8.2}, "band_edges_from_the_vacuum_eV": {"r²SCAN+rVV10": {"highest_filled": -10.18, "lowest_empty": -3.42}, "HSE06-D3(BJ)": {"highest_filled": -11.37, "lowest_empty": -3.17}}, "dipole_e_Å": 0.0, "positions_Å": "Al16 10.92 3.88 14.53; F100 12.66 4.09 14.42; F101 10.80 5.52 15.13; F102 10.51 4.20 12.88; F103 9.29 3.56 15.10; F104 11.20 2.14 14.41"}, {"state": "the surface with 1 Me₂amd on its Al atom and 1 F fewer", "formula": "Al₄₈C₄H₉N₂F₁₄₃", "other_starts_relaxed_by_dft_lie_higher_by_eV": [0.04], "bonded_neighbours_Å": {"Al16": "F103 1.79, F101 1.81, F100 1.81, F177 1.82, F102 1.87, N192 1.94"}, "bonds_that_tie_it_to_the_surface_Å": {"Al16": [1.79, 1.81, 1.81, 1.82, 1.87]}, "ligands'_bonds_to_metal_atoms_Å": ["Me₂amd: N192–Al16 1.94, N196–Al18 1.89"], "rise_from_its_starting_place_Å": 0.26, "bader_charges_e": {"Al16": 2.64, "N192": -1.43, "N196": -1.44, "sum over the ligands": -0.75}, "gap_eV": {"r²SCAN+rVV10": 4.14, "HSE06-D3(BJ)": 5.01}, "band_edges_from_the_vacuum_eV": {"r²SCAN+rVV10": {"highest_filled": -6.51, "lowest_empty": -2.37}, "HSE06-D3(BJ)": {"highest_filled": -7.12, "lowest_empty": -2.11}}, "dipole_e_Å": 1.16, "positions_Å": "Al16 11.01 3.76 14.78; Al18 10.83 0.46 14.83; F100 12.75 4.13 14.43; F101 10.75 5.53 15.06; F102 10.64 4.13 12.99; F103 9.24 3.47 14.94; F177 11.27 2.06 14.21; N192 11.27 3.25 16.63; C193 11.68 4.36 17.51; C194 10.80 2.16 17.24; C195 10.70 2.16 18.74; N196 10.40 1.06 16.57; C197 9.53 0.13 17.33; H198 12.08 5.17 16.91; H199 12.48 4.07 18.18; H200 10.83 4.75 18.08; H201 10.63 1.16 19.14; H202 9.82 2.72 19.06; H203 11.57 2.65 19.18; H204 10.09 -0.57 17.96; H205 8.81 0.67 17.95; H206 8.96 -0.49 16.64"}, {"state": "H(Me₂amd)", "formula": "C₄H₁₀N₂", "other_starts_relaxed_by_dft_lie_higher_by_eV": [0.05], "bonded_neighbours_Å": {"H1": "N2 1.00"}, "bader_charges_e": {"H1": 0.39, "N6": -1.24}}, {"state": "HF", "formula": "HF", "bonded_neighbours_Å": {"H1": "F2 0.92"}, "bader_charges_e": {"H1": 0.72, "F2": -0.72}}, {"state": "the surface without its Al atom and 3 F", "formula": "Al₄₇F₁₄₁", "other_starts_relaxed_by_dft_lie_higher_by_eV": [0.11, 0.18, 0.31], "bonded_neighbours_Å": {"F100": "Al14 1.70", "F101": "Al17 1.64", "Al35": "F176 1.64, F146 1.74, F91 1.78, F103 1.85, F141 1.87", "Al15": "F174 1.64, F98 1.77, F97 1.80, F99 1.82, F137 1.84", "Al17": "F101 1.64, F60 1.76, F114 1.81, F64 1.83, F102 1.83", "Al44": "F179 1.64, F171 1.72, F166 1.77, F167 1.85, F172 1.88", "F99": "Al43 1.78, Al15 1.82", "Al43": "F170 1.73, F168 1.75, F172 1.76, F169 1.77, F99 1.78"}, "gap_eV": {"r²SCAN+rVV10": 6.02, "HSE06-D3(BJ)": 7.42}, "dipole_e_Å": 0.46, "positions_Å": "Al15 11.12 7.30 14.75; Al17 10.87 0.34 14.80; Al35 7.53 3.87 14.70; Al43 14.56 7.33 14.50; Al44 14.53 3.80 14.86; F99 12.89 7.02 15.03; F100 10.51 4.28 12.85; F101 11.01 1.89 15.33"}, {"state": "AlF₂(Me₂amd)", "formula": "AlC₄H₉N₂F₂", "bonded_neighbours_Å": {"Al1": "F3 1.65, F2 1.65, N4 1.90, N8 1.90, C6 2.30"}, "bader_charges_e": {"Al1": 2.57, "F2": -0.89, "F3": -0.89, "N4": -1.47, "N8": -1.47}, "homo_lumo_gap_eV": {"r²SCAN+rVV10": 4.55, "HSE06-D3(BJ)": 5.52}, "positions_Å": "Al1 9.97 9.47 9.95; F2 11.59 9.46 9.61; F3 9.60 9.44 11.56; N4 8.90 10.60 8.87; C5 8.53 11.95 8.50; C6 8.36 9.52 8.30; C7 7.32 9.58 7.24; N8 8.88 8.41 8.82; C9 8.49 7.08 8.42; H10 9.06 12.65 9.14; H11 8.80 12.18 7.46; H12 7.46 12.13 8.63; H13 6.41 10.04 7.65; H14 7.07 8.60 6.86; H15 7.66 10.21 6.42; H16 8.72 6.88 7.36; H17 9.04 6.36 9.01; H18 7.42 6.89 8.58"}, {"state": "AlF₃", "formula": "AlF₃", "bonded_neighbours_Å": {"Al1": "F4 1.63, F3 1.63, F2 1.63"}, "bader_charges_e": {"Al1": 2.6, "F4": -0.87}}, {"state": "the surface without its Al atom and 3 F, with its other metal atoms free to change sites", "formula": "Al₄₇F₁₄₁", "other_starts_relaxed_by_dft_lie_higher_by_eV": [0.34, 0.46, 0.76, 0.89], "bonded_neighbours_Å": {"Al44": "F101 1.77, F100 1.78, F99 1.81, F91 1.90, F102 1.93, F142 1.97", "F102": "Al17 1.89, Al44 1.93", "F99": "Al44 1.81, Al15 1.90", "F100": "Al44 1.78, Al14 1.80", "F101": "Al44 1.77, Al35 1.84", "Al35": "F177 1.63, F175 1.81, F104 1.82, F178 1.83, F101 1.84", "Al16": "F136 1.76, F149 1.78, F105 1.80, F178 1.82, F104 1.82, F103 1.83", "Al33": "F171 1.63, F148 1.77, F147 1.80, F172 1.81, F166 1.89"}, "gap_eV": {"r²SCAN+rVV10": 6.68, "HSE06-D3(BJ)": 8.1}, "dipole_e_Å": 0.27}]}, "run_times": ["r²SCAN+rVV10 relaxation in our DFT code, with the learned potential PET-MAD choosing the steps, 12 runs (188 to 206 atoms): 57 to 247 s each on 16 vCPUs (AMD EPYC, AMD EPYC 9755, Intel Xeon 6975P-C).", "r²SCAN+rVV10 single point in our DFT code, with a search for lower electronic states, 12 runs (188 to 206 atoms): 75 to 443 s each on 16 vCPUs (AMD EPYC, AMD EPYC 9755, Intel Xeon, Intel Xeon 6975P-C).", "search for low forms with the learned potential PET-MAD and D3(BJ), 3 runs (188 to 206 atoms): 2,909 to 7,490 s each on 16 vCPUs (AMD EPYC).", "search for low forms with the learned potential PET-MAD and D3(BJ), 3 runs (188 to 192 atoms): 2,976 to 3,801 s each on 32 vCPUs (AMD EPYC).", "rev-vdW-DF2 single point in our DFT code, with a search for lower electronic states, 4 runs (188 to 206 atoms): 57 to 162 s each on 16 vCPUs (AMD EPYC, AMD EPYC 9755).", "RPBE single point in our DFT code, with a search for lower electronic states, 4 runs (188 to 206 atoms): 40 to 154 s each on 16 vCPUs (AMD EPYC, AMD EPYC 9755, Intel Xeon).", "HSE06-D3(BJ) single point in our DFT code, with a search for lower electronic states, 2 runs (188 to 192 atoms): 16 to 24 s each on one H200.", "ωB97M-V single point in our DFT code, with a search for lower electronic states, 2 runs (188 to 192 atoms): 45 to 52 s each on one H200.", "HSE06-D3(BJ) single point in our DFT code, with a search for lower electronic states (206 atoms): 1,224 s on 16 vCPUs (Intel Xeon).", "a run of our DFT code that needed more memory (206 atoms): 510 s on 16 vCPUs (AMD EPYC).", "ωB97M-V single point in our DFT code, with a search for lower electronic states (206 atoms): 1,169 s on 32 vCPUs (AMD EPYC).", "search for a molecule's low forms with the learned potential OrbMol-v2, 4 runs (2 to 18 atoms): 16 to 80 s each on 8 vCPUs (AMD EPYC).", "r²SCAN+rVV10 relaxation of a molecule in our DFT code, with the learned potential OrbMol-v2 choosing the steps, 5 runs (2 to 18 atoms): 12 to 102 s each on 16 vCPUs (AMD EPYC, Intel Xeon).", "r²SCAN+rVV10 single point of a molecule in our DFT code, with a search for lower electronic states, 4 runs (2 to 16 atoms): 29 to 47 s each on 8 vCPUs (AMD EPYC).", "rev-vdW-DF2 single point of a molecule in our DFT code, with a search for lower electronic states, 3 runs (2 to 16 atoms): 18 to 47 s each on 8 vCPUs (AMD EPYC).", "RPBE single point of a molecule in our DFT code, with a search for lower electronic states, 3 runs (2 to 16 atoms): 9 to 29 s each on 8 vCPUs (AMD EPYC).", "HSE06-D3(BJ) single point of a molecule in our DFT code, with a search for lower electronic states, 2 runs (16 to 18 atoms): 27 to 95 s each on 16 vCPUs (AMD EPYC, Intel Xeon).", "ωB97M-V single point of a molecule in our DFT code, with a search for lower electronic states, 2 runs (16 to 18 atoms): 129 to 398 s each on 16 vCPUs (AMD EPYC, Intel Xeon).", "HSE06-D3(BJ) single point of a molecule in our DFT code, with a search for lower electronic states, 2 runs (2 to 4 atoms): 19 to 20 s each on 8 vCPUs (AMD EPYC).", "ωB97M-V single point of a molecule in our DFT code, with a search for lower electronic states, 2 runs (2 to 4 atoms): 63 to 66 s each on 8 vCPUs (AMD EPYC).", "r²SCAN+rVV10 single point of a molecule in our DFT code, with a search for lower electronic states (18 atoms): 91 s on 16 vCPUs (Intel Xeon).", "rev-vdW-DF2 single point of a molecule in our DFT code, with a search for lower electronic states (18 atoms): 38 s on 16 vCPUs (AMD EPYC).", "RPBE single point of a molecule in our DFT code, with a search for lower electronic states (18 atoms): 30 s on 16 vCPUs (Intel Xeon).", "HSE06-D3(BJ) single point in our DFT code, with a search for lower electronic states (188 atoms): 29 s on one H100.", "ωB97M-V single point in our DFT code, with a search for lower electronic states (188 atoms): 46 s on one H100.", "r²SCAN+rVV10 single point of the bulk crystal in our DFT code, with a search for lower electronic states (8 atoms): 4 s on 16 vCPUs (AMD EPYC).", "rev-vdW-DF2 single point of the bulk crystal in our DFT code, with a search for lower electronic states (8 atoms): 4 s on 16 vCPUs (AMD EPYC).", "RPBE single point of the bulk crystal in our DFT code, with a search for lower electronic states (8 atoms): 3 s on 16 vCPUs (AMD EPYC).", "HSE06-D3(BJ) single point of the bulk crystal in our DFT code, with a search for lower electronic states (8 atoms): 42 s on 16 vCPUs (AMD EPYC).", "ωB97M-V single point of the bulk crystal in our DFT code, with a search for lower electronic states (8 atoms): 23 s on one H200."]}